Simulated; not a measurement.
{"step": "Ti(N(CH3)2)* → Ti* + N(CH3)2*", "face": "C54-TiSi₂(131)", "about": "Part of a network of reactions for the thermal atomic layer deposition of TiSi2 on itself. The slab was cut from the crystal at rev-vdW-DF2's lattice (a = 4.805, b = 8.267, c = 8.541 Å), and is 7.5 Å thick, with its lowest 50% of atoms held and Si and Ti outermost. In rev-vdW-DF2 its surface energy is 10% above that of the lowest face that was tried, (111), at chemical potentials midway between those of the film's equilibria with its two neighbouring solids. In rev-vdW-DF2's tests of this slab with Cl, CO and an adatom, a finer k-mesh than the energies' moved an energy of adsorption by up to 0.01 eV (0.8%), a wider cell (where the site was the same) by 0.008 eV (0.5%), and more held layers by 0.01 eV (0.7%), where the percentages are of those energies' mean size. By rev-vdW-DF2's static energies this ending would take up more Si even at the film's Si-poor limit, so a lone fragment here binds to a face that would probably be partly covered. The film is taken to be this form of the crystal, though it may grow in another, or be amorphous.", "method": "Plane-wave PAW DFT in our DFT code. rev-vdW-DF2 made the structures and vibrations, from starts that learned potentials proposed, and r²SCAN+rVV10, optB88-vdW and RPBE are single points on those structures. optB88-vdW is close kin to rev-vdW-DF2, so their agreement shows little, and RPBE has no dispersion, so it binds large fragments too weakly. A star marks what is adsorbed. Each fragment is alone in its cell on a clean face, where a film that grows is crowded and rough. Energies are electronic, with no zero-point energy unless they say so. The slab is Ti24Si48, with its lowest 36 atoms held, in a cell of 1.11 nm² by 25 Å, with a dipole correction. Its k-mesh is 2×2 shifted for structures and 3×3 shifted for energies, which are extrapolated from a Gaussian smearing of 0.2 eV. Each energy had a search for lower electronic states. rev-vdW-DF2's also tested for a magnet, and the other methods have spin only where it found one. Wavenumbers are with the slab held still, so by the reduced mass the stretch of a bond to one of its atoms is too low, by up to about half where that atom is much the lighter. Reactants and products are each at their lowest found, and apart, from runs that aren't among those timed here. Atoms count as bonded within 1.22 times the sum of their covalent radii plus 0.1 Å, and hollows of different stacking aren't told apart.", "search": "The learned potential PET-MAD began 18 scans and 40 guesses with the bonds half made, and refined the lowest, which it also tried at 24 other places. Another learned potential climbed from 32 copies of the lowest tops. DFT tried 2 of the lowest paths, and a lower one may exist. Moves between sites and conformers are taken to be faster than the step. One calculator jumped between all these structures, which is the likely cause of any warning on its trajectory's energy.", "known_errors": ["Against 15 barriers of small molecules on Ru, Rh, Ir and NiAl, derived from measurements (three are those of functionals that match molecular beams, one of them RPBE), the mean absolute error was 0.41 eV (46% of the mean size) in rev-vdW-DF2, 0.50 (55%) in r²SCAN+rVV10, 0.35 (39%) in optB88-vdW and 0.16 (18%) in RPBE. On average rev-vdW-DF2 put the 7 from the gas 0.56 eV (77%) too low, the 5 splittings on the surface 0.29 eV (31%) too low and the 3 recombinations 0.28 eV (22%) too high. In rev-vdW-DF2, 29 differences between them of over 0.2 eV (0.87 on average) were 58% off, and 86% had the right sign. So rev-vdW-DF2 missed our pass mark (0.2 eV and 25%, with differences under 50% off and 85% right in sign). RPBE met it. Trends between faces are barely tested. No measured case had a halogen, a precursor or a large ligand, or was on Mo or a silicide.", "In all 26 whole reactions that were checked against tabulated enthalpies (of metal halides, carbonyls and RuO₄), all four methods put the way from the gaseous precursor to the film too far uphill, by a mean 1.6 to 1.9 eV a molecule (47% to 57% of the mean size). Their spread doesn't show this error, and how it's shared among the steps is unknown.", "A random 162 steps were searched again on PET-MAD alone, about three times as hard and from another seed. In rev-vdW-DF2 its top was over 0.1 eV lower (about 14% of a typical barrier) in 24, and that much higher in 11. Only 10 of the lower ones were converged saddles that lead to the products, and those were at most 0.5 eV lower.", "As a test of the program alone, VASP made r²SCAN+rVV10 single points on the same structures for 1099 steps of smaller fragments without spin. Its barriers differed from our DFT code's by a mean 0.004 eV (0.6% of their mean size), and by at most 0.03."], "outcome": "The top is a saddle that was converged on DFT's forces, with a negative curvature along its mode. DFT relaxations from its two sides gave the structures before and after it. Those could stop at 0.05 eV/Å, so either may be a shelf and no true minimum.", "top_above_the_reactants_eV": {"rev-vdW-DF2": 1.15, "r²SCAN+rVV10": 1.28, "optB88-vdW": 1.11, "RPBE": 1.13, "range": "0.17 eV, 15% of their mean size (0.17 eV without RPBE)"}, "reaction_energy_eV": {"rev-vdW-DF2": 0.65, "r²SCAN+rVV10": 0.72, "optB88-vdW": 0.62, "RPBE": 0.52, "range": "0.20 eV, 32% of their mean size (0.10 eV without RPBE)", "signs": "agree"}, "rates": {"about": "By transition-state theory, at kT/h over the highest in free energy of the top and the two sides, with no tunnelling, diffusion or count of equivalent paths. Where two fragments meet, a constant is per site, and is to be multiplied by both coverages. The adsorbate's atoms vibrate harmonically on a rigid slab, with imaginary modes and those under 50 cm⁻¹ raised to that, which understates the entropy of what is loosely bound.", "°C": [200, 300, 400], "forward": {"rev-vdW-DF2_zero_point_change_to_the_top_eV": -0.01, "rev-vdW-DF2_prefactor_over_the_top_at_300_°C_per_s": "5.1e+12", "log10_rate_constant_per_s": {"rev-vdW-DF2": [0.5, 2.7, 4.2], "r²SCAN+rVV10": [-0.8, 1.6, 3.2], "optB88-vdW": [1.0, 3.0, 4.5], "RPBE": [0.7, 2.9, 4.3], "range": [1.8, 1.4, 1.3], "range_without_RPBE": [1.8, 1.4, 1.3]}}, "backward": {"rev-vdW-DF2_zero_point_change_to_the_top_eV": -0.01, "rev-vdW-DF2_prefactor_over_the_top_at_300_°C_per_s": "7.7e+11", "log10_rate_constant_per_s": {"rev-vdW-DF2": [6.6, 7.5, 8.2], "r²SCAN+rVV10": [6.1, 7.1, 7.8], "optB88-vdW": [6.8, 7.7, 8.3], "RPBE": [5.5, 6.6, 7.4], "range": [1.3, 1.1, 0.9], "range_without_RPBE": [0.7, 0.6, 0.5]}}}, "in_rev-vdW-DF2": {"apart": {"Ti(N(CH3)2)*": "Ti to 4 Si and 2 Ti; C to 1 Ti; H to 1 Ti; N to 1 Ti", "Ti*": "Ti to 4 Si and 1 Ti", "N(CH3)2*": "N to 1 Ti"}, "along_the_path": {"before": {"eV_against_the_top_on_the_structures_mesh": -1.17, "parting_Ti1–N6_Å": 2.09, "bonded": "Ti to 4 Si and 2 Ti; C to 1 Ti; N to 1 Ti"}, "top": {"eV_against_the_top_on_the_structures_mesh": 0.0, "parting_Ti1–N6_Å": 4.37, "bonded": "Ti to 4 Si and 2 Ti; N to 1 Si and 1 Ti"}, "after": {"eV_against_the_top_on_the_structures_mesh": -0.07, "parting_Ti1–N6_Å": 4.59, "bonded": "Ti to 4 Si and 2 Ti; N to 1 Si and 1 Ti"}}, "at_the_top": {"bonds_to_the_slab_Å": {"Ti1–Si(s)": [2.36, 2.44, 2.52, 2.94], "Ti1–Ti(s)": [2.74, 3.42], "N6–Ti(s)": [2.06], "N6–Si(s)": [2.26]}, "own_bonds_Å": {"C2–N6": 1.47, "N6–C7": 1.46}, "bader_charge_e": 0.32, "bader_charges_e": {"Ti1": 0.92, "C2": 0.3, "N6": -1.18, "C7": 0.32}, "work_function_eV": {"clean": 4.38, "with_it": 3.74}, "d_band_centre_of_the_bonded_atoms_when_clean_eV": 1.16, "largest_move_of_a_slab_atom_Å": 0.41, "wavenumbers_cm-1": "135i 73 104 129 158 199 205 224 250 260 287 473 892 1016 1060 1099 1108 1199 1373 1396 1410 1423 1426 1441 2863 2869 2906 2926 2960 2984", "structure_Å": "Ti1 0.00 0.00 1.08; C2 1.58 -4.91 2.71; H3 2.44 -5.37 3.25; H4 0.85 -4.56 3.46; H5 1.10 -5.70 2.11; N6 2.02 -3.80 1.86; C7 2.65 -2.77 2.69; H8 3.03 -1.95 2.07; H9 1.92 -2.35 3.41; H10 3.50 -3.19 3.28; Ti(s) 0.45 0.85 -2.20; Ti(s) -2.12 0.05 -0.66; Si(s) 0.43 -1.28 -0.86; Si(s) -1.56 -2.34 0.22; Si(s) 2.20 0.73 0.10; Si(s) -0.75 2.09 0.06; Ti(s) 0.98 -3.52 0.10; Si(s) 3.41 -4.66 0.31"}}, "run_times": ["a search for a fragment's poses with the learned potential PET-MAD (82 atoms): 446 s on 16 vCPUs (AMD EPYC).", "a search for a step's saddles with the learned potential PET-MAD (82 atoms): 1,014 s on 16 vCPUs (Intel Xeon).", "rev-vdW-DF2 search for a saddle and its ends in our DFT code, with the learned potential PET-MAD choosing the steps, 2 runs (82 atoms): 455 to 749 s each on 16 vCPUs (AMD EPYC, Intel Xeon).", "rev-vdW-DF2 relaxation of a slab in our DFT code (72 atoms): 31 s on 16 vCPUs (AMD EPYC).", "rev-vdW-DF2 single point on a slab in our DFT code, with a search for lower electronic states, 3 runs (72 to 82 atoms): 14 to 506 s each on 16 vCPUs (AMD EPYC, Intel Xeon).", "r²SCAN+rVV10 single point on a slab in our DFT code, with a search for lower electronic states, 2 runs (72 to 82 atoms): 104 to 376 s each on 16 vCPUs (AMD EPYC, Intel Xeon).", "optB88-vdW single point on a slab in our DFT code, with a search for lower electronic states, 2 runs (72 to 82 atoms): 31 to 73 s each on 16 vCPUs (AMD EPYC, Intel Xeon).", "RPBE single point on a slab in our DFT code, with a search for lower electronic states, 2 runs (72 to 82 atoms): 28 to 40 s each on 16 vCPUs (AMD EPYC, Intel Xeon).", "searches for saddles and their ends with a learned potential, and not DFT (82 atoms): 25 s on one shared H100.", "rev-vdW-DF2 force constants of an adsorbate by finite differences in our DFT code, 2 runs (82 atoms): 449 to 679 s each on 16 vCPUs (Intel Xeon)."]}